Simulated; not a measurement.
{"material": "KNbO₃/SrZrO₃ on SrZrO₃(001)", "family": "junctions of perovskite oxides", "design": {"substrate": "SrZrO3", "face": "001", "first": "KNbO3", "second": "SrZrO3"}, "junction": "KNbO₃/SrZrO₃ on SrZrO₃(001)", "structure": "perovskite", "substrate": "SrZrO₃", "face": "(001)", "method": {"program": "dft", "version": "0.2.0 for most permittivities and relaxations of superlattices", "settings": "PAW at 520 eV. Each layer is relaxed in r²SCAN as a strained bulk crystal. Its band edges are those of a dielectric-dependent hybrid, which is PBE0 with its share of exact exchange set once to the inverse of the layer's electronic permittivity in r²SCAN. r²SCAN adds the shifts from a finer k-mesh and from spin–orbit coupling. The potentials at the atoms of an r²SCAN superlattice line up the two layers, whose middles are held while the interfaces relax, and the barriers are the mean of its two interfaces'."}, "check_against_measurements": {"summary": "The barrier for holes was compared with five measured junctions (Schafranek et al., 2011; Treske et al., 2015; Baniecki et al., 2017; Kim et al., 2019; Hoffmann et al., 2026), which are too few for a verdict. Two of the five are photoemission values that their authors think 0.3 and 0.4 eV too small, and two more junctions were left out since laboratories disagree. Its mean error was 0.58 eV in a value, more than the measured values' mean size of 0.34 eV, and 0.43 eV in a change between two junctions, which beats predicting no change (0.73 eV) only through one of the five. Two barriers calculated as 1.1 eV were measured as 0.16 and 0.30 eV, and one calculated as −0.54 eV as 0.15 eV. HSE06, which hadn't been chosen beforehand, did better on the same five, with 0.37 eV in a value and 0.16 eV in a change. The barrier for electrons did worse than predicting no change, with a mean error of 1.2 eV on six junctions, whose values were derived from valence offsets and gaps, or from tunnelling fits that their authors call underestimates (Kim et al., 2017 and 2019; Cho et al., 2021). Alloys and the gaps are unchecked.", "properties": {"barrier for holes": {"bar": "missed, with too few cases, an error in a change of 0.43 eV, against a bar of 0.35 and 0.73 for predicting no change, and an error in a value of 0.58 eV, against a bar of 0.17", "least_change_taken_as_resolved": "0.75 eV"}}, "failed": {"barrier for electrons": "an error in a change of 0.83 eV, against a bar of 0.13 and 0.27 for predicting no change"}}, "warnings": "An alloy is one small ordered cell, the interfaces are undoped, and the atoms don't vibrate. Whether a layer could be grown, or would relax its strain, separate or take another structure, is untested. Each bulk layer keeps a centre of inversion, so a ferroelectric is calculated unpolarised. The superlattice's free planes can polarise. In five junctions with a titanate, barring their moves in the plane changed the r²SCAN line-up by up to 0.05 eV. Relaxed in the DFT code's r²SCAN, eleven alloys' lattice constants lay from 0.1% below to 0.8% above the interpolated ones, so an alloy's strains can be out by that much. Two B cations in equal amounts are in rock-salt order, whose gap may be far from a random alloy's. The layers share an AO plane at one interface and a BO₂ plane at the other, and the barriers are the mean of the two. Those planes leave no charge even where the cations' valences differ, so any electron gas is left out.", "definitions": "The barrier for electrons is the second layer's conduction edge less the first's, and that for holes is the first's valence edge less the second's. Of the four methods, the last is the result, and the only one that the check against measurements speaks of. The substrate only sets the lattice in the plane. Strain is positive under tension, against a lattice that in an alloy is interpolated linearly between calculated ones.", "barriers_from_the_first_layer_into_the_second_eV": {"r²SCAN": {"electrons": 2.145, "holes": 0.368}, "HSE06": {"electrons": 2.257, "holes": 0.415}, "dielectric-dependent hybrid": {"electrons": 2.42, "holes": 0.807}, "that hybrid with spin–orbit coupling": {"electrons": 2.446, "holes": 0.808}}, "calculated_alignment": "straddling (type I)", "layers": [{"material": "KNbO₃", "is_an_ordered_model_of_an_alloy": false, "strains_along_the_cell_vectors_in_the_plane_percent": [2.83, 2.83], "principal_strains_in_the_plane_percent": [2.83, 2.83], "strain_along_the_growth_percent": -0.99, "mean_bonds_A": {"Nb–O": 2.029}, "mean_B_O_B_angles_degrees": {"in the plane": 180.0, "across the plane": 180.0}, "electronic_permittivity_r2scan": 5.91, "share_of_exact_exchange": 0.169, "orbitals_of_the_edges_r2scan": {"valence": {"O 2p": 1.0}, "conduction": {"Nb 4d": 1.0}}, "gap_eV": {"r²SCAN": 1.77, "HSE06": 2.63, "dielectric-dependent hybrid": 2.705, "that hybrid with spin–orbit coupling": 2.672}, "structure_before_relaxing_A": {"symbols": ["O", "O", "O", "O", "O", "O", "O", "O", "O", "O", "O", "O", "Nb", "Nb", "Nb", "Nb", "K", "K", "K", "K"], "cell": [[5.812, 0.0, 0.0], [0.0, 5.812, 0.0], [0.0, 0.0, 7.859255]], "positions": [[1.3077, 1.5983, -0.196509], [4.2137, 1.3077, 0.196509], [1.5983, 4.5043, -0.196509], [4.5043, 4.2137, 0.196509], [0.290559, 0.0, 1.964814], [2.615441, 2.906, 1.964814], [1.3077, 1.5983, 4.126137], [4.2137, 1.3077, 3.733118], [1.5983, 4.5043, 4.126137], [4.5043, 4.2137, 3.733118], [-0.290559, 0.0, 5.894442], [3.196559, 2.906, 5.894442], [0.0, 0.0, 0.0], [2.906, 2.906, 0.0], [0.0, 0.0, 3.929628], [2.906, 2.906, 3.929628], [2.906, 0.0, 1.964814], [0.0, 2.906, 1.964814], [2.906, 0.0, 5.894442], [0.0, 2.906, 5.894442]]}, "structure_after_relaxing_A": {"symbols": ["O", "O", "O", "O", "O", "O", "O", "O", "O", "O", "O", "O", "Nb", "Nb", "Nb", "Nb", "K", "K", "K", "K"], "cell": [[5.812, 0.0, 0.0], [0.0, 5.812, 0.0], [0.0, 0.0, 7.912799]], "positions": [[1.453147, 1.452853, 7.912993], [4.359147, 1.453147, -0.000194], [1.452853, 4.358853, 7.912993], [4.358853, 4.359147, -0.000194], [-9e-06, 0.000115, 1.9782], [2.906009, 2.906115, 1.9782], [1.453147, 1.452853, 3.956206], [4.359147, 1.453147, 3.956593], [1.452853, 4.358853, 3.956206], [4.358853, 4.359147, 3.956593], [5.812009, -0.000115, 5.934599], [2.905991, 2.905885, 5.934599], [0.0, -0.0, 0.0], [2.906, 2.906, 0.0], [0.0, -0.0, 3.956399], [2.906, 2.906, 3.956399], [2.906219, 0.000303, 1.9782], [-0.000219, 2.906303, 1.9782], [2.905781, -0.000303, 5.934599], [0.000219, 2.905697, 5.934599]]}}, {"material": "SrZrO₃", "is_an_ordered_model_of_an_alloy": false, "strains_along_the_cell_vectors_in_the_plane_percent": [0.0, 0.0], "principal_strains_in_the_plane_percent": [0.0, 0.0], "strain_along_the_growth_percent": -0.1, "mean_bonds_A": {"Zr–O": 2.1}, "mean_B_O_B_angles_degrees": {"in the plane": 156.2, "across the plane": 155.5}, "electronic_permittivity_r2scan": 4.25, "share_of_exact_exchange": 0.236, "orbitals_of_the_edges_r2scan": {"valence": {"O 2p": 0.979, "Sr 5s": 0.009}, "conduction": {"O 2p": 0.024, "Zr 4d": 0.976}}, "gap_eV": {"r²SCAN": 4.283, "HSE06": 5.302, "dielectric-dependent hybrid": 5.932, "that hybrid with spin–orbit coupling": 5.925}, "structure_before_relaxing_A": {"symbols": ["O", "O", "O", "O", "O", "O", "O", "O", "O", "O", "O", "O", "Zr", "Zr", "Zr", "Zr", "Sr", "Sr", "Sr", "Sr"], "cell": [[5.812, 0.0, 0.0], [0.0, 5.812, 0.0], [0.0, 0.0, 8.22]], "positions": [[1.3077, 1.5983, -0.205485], [4.2137, 1.3077, 0.205485], [1.5983, 4.5043, -0.205485], [4.5043, 4.2137, 0.205485], [0.290621, 0.0, 2.055], [2.615379, 2.906, 2.055], [1.3077, 1.5983, 4.315485], [4.2137, 1.3077, 3.904515], [1.5983, 4.5043, 4.315485], [4.5043, 4.2137, 3.904515], [-0.290621, 0.0, 6.165], [3.196621, 2.906, 6.165], [0.0, 0.0, 0.0], [2.906, 2.906, 0.0], [0.0, 0.0, 4.11], [2.906, 2.906, 4.11], [2.906, 0.0, 2.055], [0.0, 2.906, 2.055], [2.906, 0.0, 6.165], [0.0, 2.906, 6.165]]}, "structure_after_relaxing_A": {"symbols": ["O", "O", "O", "O", "O", "O", "O", "O", "O", "O", "O", "O", "Zr", "Zr", "Zr", "Zr", "Sr", "Sr", "Sr", "Sr"], "cell": [[5.812, 0.0, 0.0], [0.0, 5.812, 0.0], [0.0, 0.0, 8.211578]], "positions": [[1.249176, 1.657868, 7.889033], [4.155176, 1.248132, 0.322545], [1.656824, 4.563868, 7.889033], [4.562824, 4.154132, 0.322545], [0.433001, 0.10454, 2.052894], [2.472999, 3.01054, 2.052894], [1.249176, 1.657868, 4.428333], [4.155176, 1.248132, 3.783244], [1.656824, 4.563868, 4.428333], [4.562824, 4.154132, 3.783244], [5.378999, -0.10454, 6.158683], [3.339001, 2.80146, 6.158683], [0.0, 0.0, 0.0], [2.906, 2.906, 0.0], [0.0, 0.0, 4.105789], [2.906, 2.906, 4.105789], [2.941757, -0.168638, 2.052894], [-0.035757, 2.737362, 2.052894], [2.870243, 0.168638, 6.158683], [0.035757, 3.074638, 6.158683]]}}], "superlattice": {"thicknesses_A": {"KNbO₃": 21.8, "SrZrO₃": 26.7}, "atoms_held": [1, 3, 6, 8, 11, 14, 17, 20, 23, 26, 29, 31, 34, 36, 39, 42, 45, 48, 51, 53, 56, 59, 63, 66, 70, 73, 76, 79, 82, 85, 89, 92, 95, 98, 102, 105, 108, 111, 115, 118], "structure_before_relaxing_A": {"symbols": ["O", "O", "O", "O", "O", "O", "O", "O", "O", "O", "O", "O", "O", "O", "O", "O", "O", "O", "O", "O", "O", "O", "O", "O", "O", "O", "O", "O", "O", "O", "O", "O", "O", "Nb", "Nb", "Nb", "Nb", "Nb", "Nb", "Nb", "Nb", "Nb", "Nb", "Nb", "K", "K", "K", "K", "K", "K", "K", "K", "K", "K", "K", "O", "O", "O", "O", "O", "O", "O", "O", "O", "O", "O", "O", "O", "O", "O", "O", "O", "O", "O", "O", "O", "O", "O", "O", "O", "O", "O", "O", "O", "O", "O", "O", "O", "O", "O", "O", "O", "O", "O", "Zr", "Zr", "Zr", "Zr", "Zr", "Zr", "Zr", "Zr", "Zr", "Zr", "Zr", "Zr", "Zr", "Sr", "Sr", "Sr", "Sr", "Sr", "Sr", "Sr", "Sr", "Sr", "Sr", "Sr", "Sr", "Sr"], "cell": [[5.812, 0.0, 0.0], [0.0, 5.812, 0.0], [0.0, 0.0, 48.447826]], "positions": [[1.453147, 1.452853, 0.000194], [1.453147, 1.452853, 7.912993], [1.453147, 1.452853, 15.825792], [4.359147, 1.453147, 7.912605], [4.359147, 1.453147, 15.825404], [1.452853, 4.358853, 0.000194], [1.452853, 4.358853, 7.912993], [1.452853, 4.358853, 15.825792], [4.358853, 4.359147, 7.912605], [4.358853, 4.359147, 15.825404], [5.811991, 0.000115, 1.9782], [5.811991, 0.000115, 9.890999], [5.811991, 0.000115, 17.803798], [2.906009, 2.906115, 1.9782], [2.906009, 2.906115, 9.890999], [2.906009, 2.906115, 17.803798], [1.453147, 1.452853, 3.956206], [1.453147, 1.452853, 11.869005], [1.453147, 1.452853, 19.781804], [4.359147, 1.453147, 3.956593], [4.359147, 1.453147, 11.869392], [4.359147, 1.453147, 19.782191], [1.452853, 4.358853, 3.956206], [1.452853, 4.358853, 11.869005], [1.452853, 4.358853, 19.781804], [4.358853, 4.359147, 3.956593], [4.358853, 4.359147, 11.869392], [4.358853, 4.359147, 19.782191], [9e-06, 5.811885, 5.934599], [9e-06, 5.811885, 13.847398], [2.905991, 2.905885, 5.934599], [2.905991, 2.905885, 13.847398], [2.905991, 2.905885, 21.760197], [0.0, 0.0, 0.0], [0.0, 0.0, 7.912799], [0.0, 0.0, 15.825598], [2.906, 2.906, 7.912799], [2.906, 2.906, 15.825598], [0.0, 0.0, 3.956399], [0.0, 0.0, 11.869198], [0.0, 0.0, 19.781997], [2.906, 2.906, 3.956399], [2.906, 2.906, 11.869198], [2.906, 2.906, 19.781997], [2.906219, 0.000303, 1.9782], [2.906219, 0.000303, 9.890999], [2.906219, 0.000303, 17.803798], [5.811781, 2.906303, 1.9782], [5.811781, 2.906303, 9.890999], [5.811781, 2.906303, 17.803798], [2.905781, 5.811697, 5.934599], [2.905781, 5.811697, 13.847398], [0.000219, 2.905697, 5.934599], [0.000219, 2.905697, 13.847398], [0.000219, 2.905697, 21.760197], [1.249176, 1.657868, 23.490547], [1.249176, 1.657868, 31.702125], [1.249176, 1.657868, 39.913703], [4.155176, 1.248132, 24.135637], [4.155176, 1.248132, 32.347215], [4.155176, 1.248132, 40.558793], [4.155176, 1.248132, 0.322545], [1.656824, 4.563868, 23.490547], [1.656824, 4.563868, 31.702125], [1.656824, 4.563868, 39.913703], [4.562824, 4.154132, 24.135637], [4.562824, 4.154132, 32.347215], [4.562824, 4.154132, 40.558793], [4.562824, 4.154132, 0.322545], [0.433001, 0.10454, 25.865986], [0.433001, 0.10454, 34.077564], [0.433001, 0.10454, 42.289142], [2.472999, 3.01054, 25.865986], [2.472999, 3.01054, 34.077564], [2.472999, 3.01054, 42.289142], [1.249176, 1.657868, 28.241425], [1.249176, 1.657868, 36.453003], [1.249176, 1.657868, 44.664581], [4.155176, 1.248132, 27.596336], [4.155176, 1.248132, 35.807914], [4.155176, 1.248132, 44.019492], [1.656824, 4.563868, 28.241425], [1.656824, 4.563868, 36.453003], [1.656824, 4.563868, 44.664581], [4.562824, 4.154132, 27.596336], [4.562824, 4.154132, 35.807914], [4.562824, 4.154132, 44.019492], [5.378999, 5.70746, 21.760197], [5.378999, 5.70746, 29.971775], [5.378999, 5.70746, 38.183353], [5.378999, 5.70746, 46.394931], [3.339001, 2.80146, 29.971775], [3.339001, 2.80146, 38.183353], [3.339001, 2.80146, 46.394931], [0.0, 0.0, 23.813092], [0.0, 0.0, 32.02467], [0.0, 0.0, 40.236248], [2.906, 2.906, 23.813092], [2.906, 2.906, 32.02467], [2.906, 2.906, 40.236248], [2.906, 2.906, 0.0], [0.0, 0.0, 27.918881], [0.0, 0.0, 36.130459], [0.0, 0.0, 44.342037], [2.906, 2.906, 27.918881], [2.906, 2.906, 36.130459], [2.906, 2.906, 44.342037], [2.941757, 5.643362, 25.865986], [2.941757, 5.643362, 34.077564], [2.941757, 5.643362, 42.289142], [5.776243, 2.737362, 25.865986], [5.776243, 2.737362, 34.077564], [5.776243, 2.737362, 42.289142], [2.870243, 0.168638, 21.760197], [2.870243, 0.168638, 29.971775], [2.870243, 0.168638, 38.183353], [2.870243, 0.168638, 46.394931], [0.035757, 3.074638, 29.971775], [0.035757, 3.074638, 38.183353], [0.035757, 3.074638, 46.394931]]}, "structure_after_relaxing_A": {"symbols": ["O", "O", "O", "O", "O", "O", "O", "O", "O", "O", "O", "O", "O", "O", "O", "O", "O", "O", "O", "O", "O", "O", "O", "O", "O", "O", "O", "O", "O", "O", "O", "O", "O", "Nb", "Nb", "Nb", "Nb", "Nb", "Nb", "Nb", "Nb", "Nb", "Nb", "Nb", "K", "K", "K", "K", "K", "K", "K", "K", "K", "K", "K", "O", "O", "O", "O", "O", "O", "O", "O", "O", "O", "O", "O", "O", "O", "O", "O", "O", "O", "O", "O", "O", "O", "O", "O", "O", "O", "O", "O", "O", "O", "O", "O", "O", "O", "O", "O", "O", "O", "O", "Zr", "Zr", "Zr", "Zr", "Zr", "Zr", "Zr", "Zr", "Zr", "Zr", "Zr", "Zr", "Zr", "Sr", "Sr", "Sr", "Sr", "Sr", "Sr", "Sr", "Sr", "Sr", "Sr", "Sr", "Sr", "Sr"], "cell": [[5.812, 0.0, 0.0], [0.0, 5.812, 0.0], [0.0, 0.0, 48.447826]], "positions": [[1.405232, 1.411243, -0.269475], [1.453147, 1.452853, 7.912993], [1.416396, 1.414716, 15.818462], [4.359147, 1.453147, 7.912605], [4.325386, 1.491284, 15.840535], [1.41877, 4.403248, -0.282717], [1.452853, 4.358853, 7.912993], [1.417569, 4.396774, 15.813379], [4.358853, 4.359147, 7.912605], [4.325536, 4.322238, 15.836162], [5.901256, -0.027886, 1.952369], [5.811991, 0.000115, 9.890999], [5.790253, -0.010977, 17.806882], [2.830174, 2.84851, 2.042914], [2.906009, 2.906115, 9.890999], [2.802369, 2.912117, 17.785357], [1.413014, 1.426036, 3.993677], [1.453147, 1.452853, 11.869005], [1.458359, 1.391421, 19.855556], [4.408968, 1.419235, 3.938469], [4.359147, 1.453147, 11.869392], [4.330404, 1.483196, 19.700504], [1.482756, 4.347586, 3.994236], [1.452853, 4.358853, 11.869005], [1.453235, 4.419195, 19.870398], [4.324179, 4.340177, 3.940488], [4.358853, 4.359147, 11.869392], [4.306381, 4.360117, 19.738547], [-0.011326, 5.78741, 5.937138], [9e-06, 5.811885, 13.847398], [2.917559, 2.869985, 5.94836], [2.905991, 2.905885, 13.847398], [3.003231, 2.833594, 21.688057], [-0.038799, 0.064735, -0.014364], [0.0, 0.0, 7.912799], [0.205672, -0.001065, 15.824272], [2.906, 2.906, 7.912799], [3.108336, 2.907109, 15.828785], [0.011473, 0.210698, 3.96776], [0.0, 0.0, 11.869198], [0.187938, 0.005259, 19.784299], [2.89814, 3.131998, 3.9591], [2.906, 2.906, 11.869198], [3.116957, 2.916419, 19.766642], [2.903426, 0.093481, 1.99359], [2.906219, 0.000303, 9.890999], [3.011137, 0.004582, 17.76863], [5.797885, 2.994806, 1.995731], [5.811781, 2.906303, 9.890999], [5.927169, 2.907807, 17.795116], [2.912213, 5.876234, 5.966266], [2.905781, 5.811697, 13.847398], [-0.003529, 2.964987, 5.966881], [0.000219, 2.905697, 13.847398], [0.06817, 2.937246, 21.779227], [1.296174, 1.633518, 23.708371], [1.249176, 1.657868, 31.702125], [1.248352, 1.657587, 39.920788], [4.18401, 1.256337, 24.00563], [4.155176, 1.248132, 32.347215], [4.152468, 1.245402, 40.558864], [4.416333, 1.423808, 0.00873], [1.753893, 4.636745, 23.557241], [1.656824, 4.563868, 31.702125], [1.657055, 4.564945, 39.916459], [4.562777, 4.182948, 24.088347], [4.562824, 4.154132, 32.347215], [4.565862, 4.151148, 40.557919], [4.389134, 4.407708, -0.011798], [0.386863, 0.050218, 25.869393], [0.433001, 0.10454, 34.077564], [0.414047, 0.095997, 42.292115], [2.521672, 3.0391, 25.869389], [2.472999, 3.01054, 34.077564], [2.488752, 3.013685, 42.285408], [1.250896, 1.660435, 28.215324], [1.249176, 1.657868, 36.453003], [1.182439, 1.719506, 44.605239], [4.152365, 1.240425, 27.58952], [4.155176, 1.248132, 35.807914], [4.121442, 1.215152, 44.071917], [1.664352, 4.565282, 28.248121], [1.656824, 4.563868, 36.453003], [1.710395, 4.620707, 44.62123], [4.587321, 4.133597, 27.628426], [4.562824, 4.154132, 35.807914], [4.592382, 4.125897, 44.0967], [5.568515, 5.817605, 21.676194], [5.379788, 5.715723, 29.975319], [5.378999, 5.70746, 38.183353], [5.520783, 5.770676, 46.421706], [3.339665, 2.792509, 29.975225], [3.339001, 2.80146, 38.183353], [3.218128, 2.806693, 46.388202], [0.062759, -0.027008, 23.82718], [0.0, 0.0, 32.02467], [-0.004055, 0.000768, 40.232213], [2.896693, 2.902273, 23.836236], [2.906, 2.906, 32.02467], [2.908704, 2.907461, 40.231766], [2.893944, 2.980162, -0.020726], [-0.001313, -0.002267, 27.924962], [0.0, 0.0, 36.130459], [0.019411, -0.005653, 44.337909], [2.919372, 2.9145, 27.924923], [2.906, 2.906, 36.130459], [2.881675, 2.895236, 44.33585], [2.947667, 5.6712, 25.814068], [2.941757, 5.643362, 34.077564], [2.935932, 5.642769, 42.298826], [5.795137, 2.741309, 25.843853], [5.776243, 2.737362, 34.077564], [5.778167, 2.738784, 42.304153], [3.012204, 0.087906, 21.776564], [2.871929, 0.171223, 29.968175], [2.870243, 0.168638, 38.183353], [2.913945, 0.106524, 46.444076], [0.039655, 3.072948, 29.961388], [0.035757, 3.074638, 38.183353], [-0.030309, 3.012752, 46.440892]]}}, "run_times": ["r²SCAN relaxation of a strained layer in the DFT code, 4 runs (20 atoms): 36 to 67 s each on 16 vCPUs (AMD EPYC, Intel Xeon).", "r²SCAN bands and permittivity of a strained layer in the DFT code, 2 runs (20 atoms): 98 to 103 s each on 16 vCPUs (AMD EPYC, Intel Xeon).", "r²SCAN, HSE06, dielectric-dependent hybrid and spin–orbit levels of a strained layer in the DFT code, 2 runs (20 atoms): 192 to 235 s each on 16 vCPUs (Intel Xeon).", "r²SCAN relaxation of the superlattice (120 atoms): 210 s on 16 vCPUs (Intel Xeon)."]}